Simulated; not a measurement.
{"formula": "Sr2Ca5Sn3N2", "space_group": "Cmmm", "property": "Bader charges", "method": {"name": "r²SCAN, with Bader's analysis of the density", "program": "our DFT code", "known_error": "In our tests on over 100 crystals, our DFT code's and VASP's mean charges of an element differed by 0.01 e in the median, and by about 0.3 e at most, in perchlorates, where our DFT code's match a calculation with all the electrons."}, "notes": ["Sites are numbered by element in the order of the structure's list, and are given only where an element's atoms differ by 0.05 e or more.", "A Bader charge is not an oxidation state: in a salt it's usually smaller, and in an alloy it also counts how the atoms share the space.", "Our own script averages the atoms' charges, and gives any maximum of the density on a bond between two like atoms of a non-metal or metalloid to those atoms.", "Electrons between the atoms, as in an electride, count as an atom's unless the density has a maximum there.", "The values leave out spin–orbit coupling."], "caution": "The crystal's structure or ground state is in some doubt; see the notes after the results.", "values": {"mean_charges_e": {"Sr": 1.32, "Ca": 1.35, "Sn": -1.77, "N": -2.04}, "charges_of_unlike_sites_e": {"Sn1": -2.47, "Sn2": -1.41}, "mean_basin_volumes_Å3": {"Sr": 19.8, "Ca": 15.3, "Sn": 49.4, "N": 20.5}}, "structure": {"cell": {"a": 4.877, "b": 24.128, "c": 5.194}, "sites": [["Sr", "4i", 0, 0.4017, 0], ["Ca", "2c", 0.5, 0, 0.5], ["Ca", "4j", 0, 0.0972, 0.5], ["Ca", "4j", 0, 0.302, 0.5], ["Sn", "2a", 0, 0, 0], ["Sn", "4i", 0, 0.21, 0], ["N", "4j", 0, 0.3954, 0.5]], "relaxed_in": "r²SCAN", "starting_structure": "a calculated one from the Open Quantum Materials Database"}, "ground_state": {"method": "r²SCAN", "program": "our DFT code", "energy_above_hull_meV_per_atom": 10, "magnetic_order": "none"}, "notes_on_the_results": {"notes": ["The remaining notes are on the crystal's structure and ground state.", "The ground state's bands, in r²SCAN, touch or overlap only slightly, and that functional can close a real gap."]}, "run_times": {"this_property": ["Our DFT code, r²SCAN single point with Bader charges (12 atoms, 320 k-points): 12 s on 16 vCPUs (AMD EPYC)."]}}